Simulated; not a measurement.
{"formula": "CsCuPo", "space_group": "C2/m", "property": "refractive index and optical absorption", "method": {"name": "r²SCAN with spin–orbit coupling, by independent particles, with the shift that would give HSE06's gap without the coupling, and without excitons, local fields or phonons", "program": "dft", "known_error": "In our tests it missed 15 measured gaps of compounds of Tl, Pb or Bi by 0.4 eV on average, mostly too low, and eight refractive indices were 4% too high."}, "notes": ["Each transition is smeared by 0.1 eV, which limits how well an onset is placed.", "The remaining notes are on the crystal's structure and ground state.", "Rough estimates, from structures that learned potentials relaxed, put some other structures of this formula higher, and DFT didn't calculate them.", "Nearly all the compounds of Po from which the hull is built are copies of like elements' compounds, so a missing competing phase is likelier than usual.", "The ground state's two gaps alone don't show whether spin–orbit coupling has inverted the bands.", "Without spin–orbit coupling, the gap in r²SCAN+rVV10 of a compound of Pb, Bi or Po can be far wider than the real one, as it is in PbTe and Bi₂Te₃."], "caution": "Some of these results are doubtful; see the notes after them.", "values": {"refractive_index_at_long_wavelengths": 2.66, "electronic_permittivity": 7.05, "refractive_index_at_589_nm": 2.81, "refractive_index_at_589_nm_by_polarisation": {"at 32° from c": 2.38, "along b": 3.02, "at 45° from a": 3.03}, "birefringence_at_long_wavelengths": 0.686, "birefringence_at_589_nm": 0.651, "abbe_number": null, "onset_of_direct_absorption_at_1_per_μm_eV": 0.73, "onset_above_band_gap_eV": 0.01, "onset_of_direct_absorption_at_10_per_μm_eV": 2.11, "direct_absorption_at_589_nm_per_μm": 10, "efficiency_of_an_ideal_solar_cell_0.5_μm_thick_by_direct_absorption_percent": 22.0}, "structure": {"cell": {"a": 14.709, "b": 4.442, "c": 6.838, "beta": 103.5}, "sites": [["Cs", "4i", 0.1009, 0, 0.2923], ["Cu", "4i", 0.2198, 0, 0.9244], ["Po", "4i", 0.3735, 0, 0.225]], "relaxed_in": "r²SCAN+rVV10", "starting_structure": "a guess, made by putting other elements into another crystal's structure, with its cell estimated from like compounds, by learned potentials and a fit to DFT's volumes"}, "ground_state": {"method": "r²SCAN+rVV10", "program": "dft", "energy_above_hull_meV_per_atom": 77, "magnetic_order": "none"}, "notes_on_the_results": {"notes": ["Every transition is moved up by 0.38 eV, which without the coupling would make the least direct gap 0.92 eV, as in HSE06. The coupling narrows r²SCAN's least direct gap by 0.19 eV, to 0.35 eV, which the shift makes 0.73 eV. It narrows r²SCAN's band gap by 0.10 eV, and the same change turns the 0.82 eV in HSE06 into 0.72 eV.", "Some polarisation reaches 1 per μm at 0.73 eV, and at 1.57 eV all of them do, a spread of 0.84 eV. The first polarisation lies along b and the last at 33° from c, 90° apart. In between, the strongest absorption falls back to 1.1 per μm, at 0.84 eV.", "Up to 8 eV, the mean ε₂, smoothed by 0.1 eV, has peaks of 7.3 at 3.4 eV and 7.3 at 4.5 eV.", "Light of 589 nm lies above the direct gap, so the index there is the real part of a complex one, which we haven't tested and which can change fast with the wavelength. The mean index rises by 0.0038 from 656 to 486 nm, for an Abbe number of 479.7, which doesn't count, since the crystal absorbs at or near those wavelengths.", "Sunlight (AM1.5G) offers 59.5 mA/cm² above the band gap of 0.72 eV, of which a film 500 nm thick on a mirror, with no reflection at its front, absorbs 54.0. With only the radiative loss of a perfect absorber with that gap, a film's efficiency would be 22.0%. That is as uncertain as the absorption near the edge.", "Without the coupling, by the same functional and shift, absorption would reach 1 per μm at 1.06 eV, which is 0.24 eV above its band gap of 0.82 eV; the spread between polarisations would be 1.77 eV; at 589 nm the absorption would be 8.0 per μm and the index 2.86; a film's efficiency would be 22.1%.", "The shift exceeds the unshifted direct gap with the coupling, so the strength of the absorption near the edge is uncertain.", "HSE06's own gap with the coupling is 0.60 eV, where this spectrum takes 0.72."]}, "run_times": {"this_property": ["r²SCAN single point, 2 runs (6 atoms): 11 s (48 k-points) and 29 s (200 k-points) on 4 vCPUs (Intel Xeon).", "r²SCAN single point with band energies (6 atoms, 120 k-points, bands at 180 k-points): 19 s on 16 vCPUs (Intel Xeon).", "r²SCAN single point with band energies (6 atoms, 120 k-points, bands at 10 k-points): 19 s on 4 vCPUs (Intel Xeon).", "HSE06 single point with band energies (6 atoms, 80 k-points, bands at 2 k-points): 59 s on 16 vCPUs (Intel Xeon).", "r²SCAN+SOC single point with band energies (6 atoms, 80 k-points, with a search for the band edges over many further k-points): 3.1 min on 16 vCPUs (Intel Xeon).", "r²SCAN+SOC ground state and band symmetries (6 atoms, 144 k-points): 98 s on 16 vCPUs (Intel Xeon).", "r²SCAN+SOC single point with independent-particle optics (6 atoms, 225 k-points, 1,800-point k-mesh for the optics, 76 empty bands): 38 min on 16 vCPUs (Intel Xeon).", "r²SCAN single point with independent-particle optics (6 atoms, 225 k-points, 1,800-point k-mesh for the optics, 38 empty bands): 3.1 min on 16 vCPUs (Intel Xeon).", "r²SCAN single point with independent-particle optics (6 atoms, 160 k-points, 38 empty bands, k·p interpolation between the k-points): 12 min on 4 vCPUs (Intel Xeon).", "Together these used 14 vCPU-hours."]}}